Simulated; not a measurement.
{"formula": "SrEu2PdO5", "space_group": "P4/mbm", "property": "magnetic ground state among collinear orders", "method": {"name": "r²SCAN", "program": "dft", "known_error": "On compounds whose moments are Eu's in our tests, it told rightly whether a magnet has a net moment or is an antiferromagnet in 40 of 65, gave a net moment to 25 of the 51 antiferromagnets, and gave moments to all 6 that have no magnetic order. Its competing phases and elements may have used any of our builds. Put on one zero, their energies agreed within 0.13 meV per atom in nine of ten, but about one magnetic run in fifty ended in another state."}, "notes": ["The moments are spins alone, and a site's is that within a sphere whose radius is about 0.4 of its atom's shortest bond.", "A label such as O1 counts that element's sites, in the structure's order.", "r²SCAN puts Eu's filled 4f levels too high, which narrows the gap of a compound of divalent Eu or closes it, and its volume can be 5% too small. It also binds trivalent Eu too weakly, by about 0.6 eV for each Eu atom beyond its usual error, in our test against measurement.", "Beside the open 4f shell of trivalent Ce, Eu or Yb, the gap in r²SCAN usually opens at the 4f levels, and was 4 to 8 times too narrow in our tests on five oxides."], "caution": "Some of these results are doubtful; see the notes after them.", "values": {"magnetic_order": "ferromagnetic", "kind_of_order_is_decided_in_this_method": false, "net_moment_μB_per_formula_unit": 12.0, "magnetisation_T": 1.11, "site_moments_μB": {"Eu": 5.99, "Pd": -0.06, "O1": -0.15, "O2": -0.06}, "list_of_orders_from_another_structure_or_filling": [{"order": "spins opposed in all of the Eu–Eu pairs at 3.25 Å, half at 3.44 Å, all at 4.86 Å and all at 5.84 Å", "energy_meV_per_magnetic_atom": -20}, {"order": "spins opposed in all of the Eu–Eu pairs at 3.25 Å, half at 3.44 Å, all at 4.86 Å and none at 5.84 Å", "energy_meV_per_magnetic_atom": -7.0}, {"order": "spins opposed in all of the Eu–Eu pairs at 3.25 Å, half at 3.44 Å, none at 4.86 Å and all at 5.84 Å", "energy_meV_per_magnetic_atom": -6.0}, {"order": "parallel spins", "energy_meV_per_magnetic_atom": 0}]}, "structure": {"cell": {"a": 6.578, "c": 5.847}, "sites": [["Sr", "2a", 0, 0, 0], ["Eu", "4h", 0.1739, 0.6739, 0.5], ["Pd", "2d", 0, 0.5, 0], ["O", "2b", 0, 0, 0.5], ["O", "8k", 0.3539, 0.8539, 0.2454]], "relaxed_in": "r²SCAN", "starting_structure": "a guess, made by putting other elements into a known structure and scaling its cell"}, "ground_state": {"method": "r²SCAN", "program": "dft", "energy_above_hull_meV_per_atom": 50}, "notes_on_the_results": {"notes": ["By their coarse meshes of k-points, the list's energies can be several meV off.", "Its Eu has a moment of about 6 μB, which marks it as trivalent, or nearly so. The real trivalent ion has no moment in its ground state, since its orbital moment, which is left out here, cancels its spin. r²SCAN also puts its one empty majority-spin 4f level at or just above the Fermi level, which closes any real gap or makes it far too narrow.", "The magnetic order is undecided, since an order that lay near or below parallel spins in rougher runs has no final run on this structure. The values are for the lowest that has one. The pairs that O bridges at over 140° are Eu–O–Eu at 4.86 Å (180°).", "This is the lowest state found from 13 collinear starts. The list's distances and energies, per Eu, are from rougher runs with fewer k-points, on the structure to which parallel spins first relaxed. With the two compared states relaxed and with the full k-points, the best other state lies 11.6 meV per Eu higher. The list leaves out further states, from +12.9 up.", "Parallel spins gain 23 meV per Eu by a distortion that changes the crystal's symmetry, to which an opposed order led. Much of that gain may come from another filling of the f orbitals, and not from the atoms' moves.", "A distortion to a lower symmetry shifts atoms by up to 0.02 Å, which is averaged out in the structure that is given. Before that averaging, Eu has 8 O at 2.24 to 2.61 Å.", "Another order, which lay 7.0 meV per Eu below parallel spins in the rougher runs, has no final run on this state's structure. So their lead may be smaller.", "The list is from before parallel spins gained 23 meV per Eu, so its differences hold much of that gain, and aren't couplings of the spins."]}}